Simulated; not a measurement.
{"formula": "TaCoRuIr", "space_group": "Pmmm", "property": "magnetic ordering temperature, exchange couplings and magnons", "method": {"name": "r²SCAN linear response, with a classical Monte Carlo", "program": "The DFT code and UppASD 6.0.2"}, "notes": ["The spins are turned slightly, with all the electrons free to relax, and the energy is mapped on E = −Σ J e·e over pairs of unit vectors, so a positive J favours parallel spins.", "The Curie–Weiss temperature is much rougher than an ordering temperature, and can have the wrong sign where couplings compete.", "A coupling's neighbours are the number of such pairs that an atom of its first site has, on average.", "The values leave out spin–orbit coupling.", "The remaining notes are on the crystal's structure and ground state.", "r²SCAN puts the magnetic metals Cr, Fe and Co too low in energy beside many of their compounds, so one that has been made can seem unstable, most of all where that element is among its competing phases.", "r²SCAN can give a metal moments that are too large, or that the real one lacks, and can choose the wrong order."], "caution": "Some of these results are doubtful; see the notes after them.", "structure": {"cell": {"a": 3.727, "b": 3.863, "c": 3.869}, "sites": [["Ta", "1a", 0, 0, 0], ["Co", "1g", 0, 0.5, 0.5], ["Ru", "1f", 0.5, 0.5, 0], ["Ir", "1d", 0.5, 0, 0.5]], "relaxed_in": "r²SCAN", "starting_structure": "a calculated one from the Alexandria database"}, "values": {"neel_temperature_K": 283, "mean_field_temperature_K": 395, "curie_weiss_temperature_K": -248, "model_keeps_the_order": true, "magnon_bandwidth_meV": 340, "fastest_magnon_speed_km_per_s": 99, "slowest_magnon_speed_km_per_s": 59, "mean_spins_with_what_they_induce_μB": {"Co": 1.06}, "chief_couplings": [{"pair": "Co–Co", "distance_Å": 3.73, "neighbours": 2, "spins": "parallel", "J_meV": 23.7}, {"pair": "Co–Co", "distance_Å": 3.87, "neighbours": 2, "spins": "parallel", "J_meV": -5.3}, {"pair": "Co–Co", "distance_Å": 3.87, "neighbours": 2, "spins": "opposed", "J_meV": -3.5}, {"pair": "Co–Co", "distance_Å": 5.37, "neighbours": 4, "spins": "opposed", "J_meV": -9.6}, {"pair": "Co–Co", "distance_Å": 5.37, "neighbours": 4, "spins": "parallel", "J_meV": -6.8}, {"pair": "Co–Co", "distance_Å": 5.47, "neighbours": 4, "spins": "opposed", "J_meV": -6.2}, {"pair": "Co–Co", "distance_Å": 6.62, "neighbours": 8, "spins": "opposed", "J_meV": -2.0}, {"pair": "Co–Co", "distance_Å": 7.45, "neighbours": 2, "spins": "parallel", "J_meV": -2.7}, {"pair": "Co–Co", "distance_Å": 8.4, "neighbours": 4, "spins": "parallel", "J_meV": 1.7}, {"pair": "Co–Co", "distance_Å": 8.4, "neighbours": 4, "spins": "opposed", "J_meV": 1.1}]}, "ground_state": {"method": "r²SCAN", "program": "dft", "energy_above_hull_meV_per_atom": 58, "magnetic_order": "antiferromagnetic"}, "notes_on_the_results": {"notes": ["In this calculation it is a metal. The moment on Ru (0.10 μB) counts as induced, and not as a spin. Induced moments are by Hirshfeld's partitioning.", "All of one atom's couplings add up to: Co +102 meV. In such a sum each counts as positive where it favours this order. The model fades them out between 12 and 24 Å, and each sum is of the faded ones, though the chief couplings are given whole. In the model, parallel spins lie 83 meV per spin above this order, with the structure held.", "In the model this order is stable against every small turn, so no spiral, canting or other order lies lower.", "Moments this small change their size as they turn, which the model leaves out, so the temperatures may be wrong by a factor of two or more. Couplings that oppose this order cancel 40% of those that favour it. The Monte Carlo's figure is sensitive to errors in that share.", "The magnons are from linear spin-wave theory without anisotropy. The higher magnons would be broadened by the electrons' spin flips. The model holds these small moments at a fixed size, so its magnons may be far off.", "The response is on a k-mesh of 1,000 points, with a smearing of 0.1 eV.", "A metal's distant couplings converge slowly. In our test on 142 metals of up to 16 atoms, by the force theorem, a k-mesh 1.5 times as fine, with the couplings faded out by 36 Å, changed the mean-field temperature by a median 1%. It changed those stiffnesses and magnon speeds that we would give as values by a median 3%, and one in ten by over 14%, and it reversed the order's stability against small turns in 9 of the metals."]}, "run_times": {"this_property": ["r²SCAN single point (8 atoms, 144 k-points, spin-polarised, light settings): 12 s on 4 vCPUs (AMD EPYC).", "r²SCAN single point with exchange couplings (8 atoms, 1,000 k-points, spin-polarised): 5.0 min on 16 vCPUs (Intel Xeon).", "UppASD, classical Heisenberg Monte Carlo temperature scan with the model's ground state and spin waves (2 spins and 1,044 couplings per cell, supercells of some thousands of spins): 8.1 min on 2 vCPUs (AMD EPYC).", "Together these used 98 vCPU-minutes."]}}